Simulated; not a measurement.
{"formula": "DySCl", "space_group": "P2_1/c", "property": "elastic stiffness", "method": {"name": "r²SCAN, from the stresses under strains of about 1% with the atoms relaxed, at 0 K", "program": "our DFT code", "known_error": "In our tests of r²SCAN on semiconductors and insulators without moments, the bulk modulus was typically 6% from the measured one (167 crystals), and the shear modulus 4%, mostly too high (57)."}, "notes": ["The constants are the independent ones, in Voigt's notation, with x along a and y in the plane of a and b.", "The first three moduli are a polycrystal's, as Hill's means of Reuss's and Voigt's bounds, and they give the sound speeds and the Debye temperature. The hydrostatic bulk modulus is a single crystal's, in the limit of zero pressure. The minimum conductivity is Cahill's estimate of what vibrations alone would carry in the same solid fully disordered, at high temperature, and isn't the crystal's.", "An elastically stable crystal can still have unstable vibrations.", "With 4f held in the core, any softening from those electrons' order or their response to a strain is left out. In our tests on 19 such crystals of trivalent lanthanides, eight of them elements, the bulk modulus was typically 4% from the measured one.", "The remaining notes are on the crystal's structure and ground state.", "Dy is calculated as trivalent, with its 4f electrons held in the core, so their moment and levels are left out. Its PAW file is pslibrary's, regenerated with an added f projector that was set by agreement with VASP.", "The gap in r²SCAN is usually too narrow, but the 4f levels that are left out, above all Pr's and Tb's, can really lie inside a wide gap, and make the real one narrower still."], "values": {"bulk_modulus_GPa": 60.1, "shear_modulus_GPa": 26.8, "young_modulus_GPa": 70.0, "poisson_ratio": 0.31, "elastically_stable": true, "elastic_constants_GPa": {"C11": 84.0, "C12": 42.7, "C13": 32.4, "C22": 113, "C23": 48.2, "C33": 111, "C44": 28.5, "C55": 22.0, "C66": 30.7, "C15": 13.5, "C25": -7.3, "C35": -1.5, "C46": -2.1}, "density_g_per_cm3": 5.19, "hydrostatic_bulk_modulus_GPa": 58.5, "bulk_modulus_bounds_GPa": [58.5, 61.7], "shear_modulus_bounds_GPa": [25.0, 28.6], "universal_anisotropy_index": 0.78, "bulk_over_shear_modulus": 2.24, "young_moduli_along_x_y_z_GPa": [53.8, 74.1, 87.7], "linear_compressibilities_along_x_y_z_per_TPa": [9.17, 2.98, 4.96], "longitudinal_sound_speed_km_per_s": 4.3, "transverse_sound_speed_km_per_s": 2.27, "mean_sound_speed_km_per_s": 2.54, "debye_temperature_K": 260, "minimum_lattice_thermal_conductivity_W_per_m_K": 0.58}, "structure": {"cell": {"a": 6.625, "b": 6.656, "c": 6.798, "beta": 100.98}, "sites": [["Dy", "4e", 0.1887, 0.0445, 0.2937], ["S", "4e", 0.0637, 0.7426, 0.5121], ["Cl", "4e", 0.4376, 0.167, 0.6607]], "relaxed_in": "r²SCAN", "starting_structure": "a calculated one from the Materials Project"}, "ground_state": {"method": "r²SCAN", "program": "our DFT code", "energy_above_hull_meV_per_atom": 0, "magnetic_order_without_4f_moments": "none"}, "notes_on_the_results": {"notes": ["The remaining notes are on the crystal's structure and ground state.", "Only estimates put some other structures of this formula higher, so one may still be lower. They rest on stored DFT results in our DFT code's r²SCAN+rVV10 and VASP's r²SCAN, shifted by a fit to the scale of our DFT code's r²SCAN. Only the shift depends on structures that a learned potential relaxed."]}, "run_times": {"this_property": ["Our DFT code, r²SCAN relaxation in a fixed cell for the elastic constants, 9 runs (12 atoms, 72 k-points): from 7 s (1 step) to 36 s (5 steps) on 16 vCPUs (AMD EPYC), summing to 2.8 min."]}}